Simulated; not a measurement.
{"formula": "SrEuCu2S2F2", "space_group": "P4mm", "property": "Mössbauer parameters", "of": {"nucleus": "151Eu"}, "method": {"name": "r²SCAN", "program": "dft", "known_error": "In our tests its isomer shifts missed 26 measured ones by 1.3 mm/s on average, of a range of 14."}, "notes": ["The parameters are for atoms at rest. Velocities are for the γ ray of 21.54 keV. The coupling is eQVzz, for the ground level's tabulated quadrupole moment Q of +903 mb (Stone, IAEA, INDC(NDS)-0833, 2021).", "The isomer shift is against EuF₃, from the density at the nucleus by a straight line that is fitted to the measured shifts of 26 sites. It spreads the shifts of Eu(II) about half as widely again as they are measured. For Eu(III) it has held only in oxides and a fluoride. Beside Cl and Br, r²SCAN left that ion partly divalent, and its shift 4 mm/s too low. We haven't compared this nucleus's calculated couplings with measured ones.", "Spin–orbit coupling is left out, which can move the gradients at and beside Eu. In our tests it moved some heavy elements' by next to nothing, and Bi's in Bi₂Se₃ by over half.", "The gradients are those of the magnetic state, whose order, uneven filling of the orbitals or slight distortion can give a site a gradient or an asymmetry that the structure's symmetry forbids.", "The remaining notes are on the crystal's structure and ground state.", "r²SCAN can make the volume of a compound of divalent Eu 5% too small.", "r²SCAN puts europium's filled 4f states too high, so the real gap may be much wider than r²SCAN's.", "r²SCAN can choose the wrong magnetic order, or give one to a crystal that really has none."], "caution": "The crystal's structure or ground state is in some doubt; see the notes after the results.", "structure": {"cell": {"a": 3.916, "c": 8.632}, "sites": [["Sr", "1a", 0, 0, 0], ["Eu", "1b", 0.5, 0.5, 0.3441], ["Cu", "2c", 0.5, 0, 0.6655], ["S", "1a", 0, 0, 0.5039], ["S", "1b", 0.5, 0.5, 0.8285], ["F", "2c", 0.5, 0, 0.1704]], "relaxed_in": "r²SCAN", "starting_structure": "a calculated one from the Open Quantum Materials Database"}, "values": {"sites": {"Eu": {"isomer_shift_mm_per_s": -13.4, "quadrupole_coupling_mm_per_s": 0.27, "Vzz_1e21_V_per_m2": 0.21, "asymmetry": 0, "Vzz_axis": "along c"}}}, "ground_state": {"method": "r²SCAN", "program": "dft", "energy_above_hull_meV_per_atom": 38, "magnetic_order": "ferromagnetic", "kind_of_order_is_decided_in_this_method": false}, "notes_on_the_results": {"notes": ["No hyperfine field is given, since in our tests at Eu and Gd its contact part was 3 to 8 times the whole measured field.", "The remaining notes are on the crystal's structure and ground state.", "The magnetic order is undecided, since the lowest states are too close to rank with confidence.", "The gap depends on the order: in r²SCAN and on the same k-points, another state, with opposed spins and no net moment, has a gap that is 0.08 eV wider."]}, "run_times": {"this_property": ["r²SCAN single point with electric field gradients (8 atoms, 392 k-points, spin-polarised): 2.4 min on 4 vCPUs (Intel Xeon)."]}}